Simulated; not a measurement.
{"formula": "Ba2MgB6O12", "space_group": "R-3", "property": "point defect", "of": {"defect": "Be on B's site"}, "method": {"name": "r²SCAN supercell at one k-point, searched from several starting structures in PBEsol, corrected for its size, and set against HSE06's band edges", "program": "VASP 6.6.1, with our DFT code for the band edges and the permittivity, and pydefect 0.10.1 for the correction", "known_error": "Twenty-four acceptors' levels were 0.26 eV from measured ones on average, and mostly too deep; formation energies were 0.5 eV off for Schottky and Frenkel pairs, nearly all in halides, and a like calculation of neutral oxygen vacancies was 0.8 eV off."}, "notes": ["Charges from +1 to −1 were calculated, in a supercell of 84 atoms whose images lie 9.9 Å apart. There, at one mean-value k-point, away from Γ, VASP relaxed nine defect structures with PBEsol, and then, with r²SCAN, the best at each charge that the defect held. A relaxation stops, often at its first step in the second functional, once it is predicted to gain under 4 meV more in the first or 8 meV in the second, and that gain is counted. One that runs out of steps may have up to 50 meV left. The size correction (after Kumagai and Oba) uses a static permittivity of 6.5 to 7.8 by axis.", "Each charge's spin was chosen at a k-point that splits degenerate levels, and in PBEsol unless another came close there, so a higher one may be the true one. Only the nearest neighbours are listed, so longer bonds may be left out. HSE06 often makes so wide a gap too narrow, by a few tenths of an eV or, in the widest, by over 2 eV, so levels may lie further from one edge or both than is given, and one just inside the true gap may be missed. The edges' error also passes into the formation energies of charged states, and of those with a shallow or localised carrier.", "The remaining notes are on the crystal's structure and ground state.", "The gap in r²SCAN is typically 20 to 30% too narrow, by our tests."], "caution": "Some of these results are doubtful; see the notes after them.", "structure": {"cell": {"a": 7.079, "c": 16.611}, "sites": [["Ba", "6c", 0, 0, 0.2114], ["Mg", "3a", 0, 0, 0], ["B", "18f", 0.0563, 0.2245, 0.5885], ["O", "18f", 0.005, 0.7674, 0.0794], ["O", "18f", 0.0534, 0.2153, 0.4113]], "relaxed_in": "r²SCAN", "starting_structure": "a measured one from the Crystallography Open Database"}, "values": {"host_band_gap_eV": 7.19, "stable_charges": [0, -1], "further_charges_may_be_stable": true, "transition_levels": [{"charges": "0/-1", "above_valence_band_eV": 1.7, "below_conduction_band_eV": 5.49}], "formation_energy_with_fermi_level_at_valence_band_top_eV": {"0": 2.5, "-1": 4.21}, "formation_energy_with_fermi_level_in_mid_gap_eV": 0.61, "growth_for_these_energies": {"favours_the_defect": "most", "chemical_potentials_from_elements_at_0_K_eV": {"Be": -4.98, "B": -5.04}, "in_equilibrium_with": ["O₂ gas at 1000 K and 1 bar", "solid BaB₂O₄ from our own calculations", "solid Mg₂B₂O₅ from the Materials Project", "solid BaBe₂(BO₃)₂ from the Materials Project"]}, "unpaired_electrons": {"0": 1, "-1": 0}, "capture_of_a_carrier": {"charge_before": 0, "captures": "electron", "zero_phonon_line_eV": 5.49, "relaxation_energy_eV": 1.15, "mean_phonon_energy_meV": 80, "huang_rhys_factor": 14.3, "classical_barrier_to_nonradiative_capture_eV": 4.11, "emission_peak_if_radiative_eV": 4.34, "emission_width_at_300_K_eV": 0.75}}, "ground_state": {"method": "r²SCAN", "program": "our DFT code", "energy_above_hull_meV_per_atom": 0, "magnetic_order": "none"}, "notes_on_the_results": {"notes": ["Aligned by the mean electrostatic potential, HSE06's valence-band top lies 0.86 eV below r²SCAN's, and its conduction-band bottom 0.26 eV above r²SCAN's, whose gap is 6.08 eV with the supercell's settings. Unless it is said below, a deep level stays put while those edges move, so its depth changes by that edge's shift.", "At a charge of −1, it has 3 O at 1.47 to 1.55 Å, where B had 3 O at 1.32 to 1.41 Å. At a charge of 0, with one unpaired electron and 74% of the atoms' spin on one O, it has 3 O at 1.51 Å, where B had 3 O at 1.32 to 1.41 Å. At a charge of +1, with two unpaired electrons and 55% of the atoms' spin on two O, it has 4 O at 1.59 to 1.71 Å, where B had 3 O at 1.32 to 1.41 Å, and lies 0.9 Å off the site.", "At a charge of 0 the defect can capture an electron from the conduction-band bottom, which frees 5.49 eV. The atoms then move, by 3.2 amu^½ Å in mass-weighted distance, and give 1.15 eV to phonons, so the emission peaks at 4.34 eV. Of that relaxation, 0.42 eV is the correction for the cell's size, mostly for the ions' polarisation beyond it. The motion and its forces are only those within the cell. By the forces that set off that motion, the phonons' mean energy is 80 meV, and so the Huang–Rhys factor is 14. That makes the band 0.71 eV wide at half its height in the cold, and 0.75 eV at 300 K. The two states' parabolas cross 4.1 eV up, which is the classical barrier to capture without light. Any error in HSE06's gap passes into these energies. Stiff modes rule the phonons' mean energy, so the Huang–Rhys factor is a lower bound. The electron is taken from its band's edge, though by this method it first traps itself in this crystal, by 1.02 eV, which would lower the zero-phonon line by as much. In our tests in GaN, this method's emission peaks were 0.15 to 0.9 eV too low.", "At a charge of +1, but for the move of the valence-band top to HSE06's, holes are bound hardly more deeply than in the perfect crystal, if at all, and may lie on the host. So that charge isn't counted. Whether a charge more positive than 0 is stable isn't known, since that turns on an energy that this method can't give.", "These numbers aren't settled, and are only for information. With the Fermi level at the valence-band top, the formation energy came out at 2.07 eV at a charge of +1. Counted from the valence-band top, the runs put the level (+1/0) at 0.43 eV.", "O₂ is taken as no richer than at 1000 K and 1 bar, and all else is at 0 K. With the Fermi level less than 2.98 eV below the conduction-band bottom its energy is below zero, so it would form until it had pushed the Fermi level back."]}, "run_times": {"this_property": ["Our DFT code, r²SCAN single point (21 atoms, 50 k-points): 8 s on 4 vCPUs (AMD EPYC).", "Our DFT code, HSE06 single point with band energies (21 atoms, 3×3×3 k-mesh, bands at 2 k-points): 46 s on 16 vCPUs (AMD EPYC).", "Our DFT code, r²SCAN single point with band energies (21 atoms, 80 k-points, bands at 4 k-points): 15 s on 4 vCPUs (AMD EPYC).", "Our DFT code, r²SCAN DFPT Γ-point phonons, permittivity and Born charges with their ground state (21 atoms, 50 k-points, further k-points of its own for the field's response): 28 s on 16 vCPUs (AMD EPYC).", "pydefect, finite-size charge corrections, 11 runs: 2 to 3 s each on 4 vCPUs (AMD EPYC), summing to 25 s.", "Its runs, timed or not, include those on the perfect crystal, and any on an element, but not those behind its hull of competing phases."]}}